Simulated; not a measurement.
{"formula": "Hf2PbC", "space_group": "P6_3/mmc", "property": "band gap", "method": {"name": "HSE06, without phonons or spin–orbit coupling", "program": "dft", "known_error": "In our tests HSE06 closed several narrow gaps, of up to 0.3 eV, and an optical one of 0.75 eV. A zero can also be false where the real crystal has a lower symmetry."}, "values": {"band_gap_eV": 0.0, "band_gap_with_spin_orbit_eV": null}, "structure": {"cell": {"a": 3.368, "c": 14.623}, "sites": [["Hf", "4f", "1/3", "2/3", 0.5816], ["Pb", "2c", "1/3", "2/3", 0.25], ["C", "2a", 0, 0, 0]], "relaxed_in": "r²SCAN", "starting_structure": "a calculated one from the Materials Project"}, "ground_state": {"method": "r²SCAN", "program": "dft", "energy_above_hull_meV_per_atom": 0, "band_gap_eV": 0.0, "band_gap_with_spin_orbit_eV": 0.0, "magnetic_order": "none"}, "notes_on_the_results": {"notes": ["HSE06 with spin–orbit coupling wasn't run, since so plain a metal would have no gap with it either."]}, "run_times": {"this_property": ["HSE06 single point with band energies (8 atoms, 128 k-points, bands at 7 k-points): 2.9 min on 16 vCPUs (AMD EPYC)."]}}